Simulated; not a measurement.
{"formula": "Cs3Cd2F7", "space_group": "I4/mmm", "property": "spin–orbit splittings at the band edges", "method": {"name": "r²SCAN with spin–orbit coupling", "program": "dft", "known_error": "In our tests on 11 semiconductors with no atom heavier than tellurium, r²SCAN's split-off energies were typically 5% under the measured ones (in Carrier and Wei, arXiv:cond-mat/0403409), while its gaps are usually too narrow, and its spin splittings have had only one test against measurement (Sakano et al., arXiv:1205.3005)."}, "notes": ["The bands, and so the gap, were made self-consistent with spin–orbit coupling, with no atom moved.", "The crystal has an inversion, which with time reversal keeps every level twofold, so no band's spins are split.", "Coordinates of k are in the reciprocal axes of the conventional cell.", "The remaining notes are on the crystal's structure and ground state.", "The gap of a halide in r²SCAN is typically 25 to 35% too narrow, by our tests."], "structure": {"cell": {"a": 4.482, "c": 23.646}, "sites": [["Cs", "2a", 0, 0, 0], ["Cs", "4e", 0, 0, 0.1857], ["Cd", "4e", 0, 0, 0.4052], ["F", "2b", 0, 0, 0.5], ["F", "4e", 0, 0, 0.3118], ["F", "8g", 0, 0.5, 0.0943]], "relaxed_in": "r²SCAN", "starting_structure": "a calculated one from the Open Quantum Materials Database"}, "values": {"r²SCAN_gap_without_the_coupling_eV": 4.53, "r²SCAN_gap_with_the_coupling_eV": 4.53, "valence_top_at": "zone-boundary point k = (0.5, 0.5, 0)", "conduction_bottom_at": "Γ", "valence_spin_splitting_meV": 0, "valence_spin_splitting_coefficient_α_eV_Å": 0, "conduction_spin_splitting_meV": 0, "conduction_spin_splitting_coefficient_α_eV_Å": 0}, "ground_state": {"method": "r²SCAN", "program": "dft", "energy_above_hull_meV_per_atom": 0, "magnetic_order": "none"}, "notes_on_the_results": {"notes": ["Without the coupling, the valence edge at the zone-boundary point k = (0.5, 0.5, 0.5) has three levels within 28 meV. With it, the second pair of levels there lies 1.2 meV lower than the first, and the third 28 meV lower. The closest fit to one threefold level has a split-off energy of 1.2 meV. That doesn't count as a value, since unrelated levels can fit so small an energy by chance.", "Without the coupling, the conduction edge isn't a threefold level that lies clear of the other bands, so it gets no split-off energy."]}, "run_times": {"this_property": ["r²SCAN+SOC single point with band energies (12 atoms, 49 k-points, with a search for the band edges over many further k-points): 13 s on 16 vCPUs (AMD EPYC)."]}}